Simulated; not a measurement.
{"formula": "C24H26N4O4", "space_group": "P-1", "property": "spin–orbit splittings at the band edges", "method": {"name": "r²SCAN with spin–orbit coupling", "program": "dft", "known_error": "In our tests on 11 semiconductors with no atom heavier than tellurium, r²SCAN's split-off energies were typically 5% under the measured ones (in Carrier and Wei, arXiv:cond-mat/0403409), while its gaps are usually too narrow, and its spin splittings have had only one test against measurement (Sakano et al., arXiv:1205.3005)."}, "notes": ["The bands, and so the gap, were made self-consistent with spin–orbit coupling, with no atom moved.", "The crystal has an inversion, which with time reversal keeps every level twofold, so no band's spins are split.", "Coordinates of k are in the reciprocal axes of the conventional cell.", "The remaining notes are on the crystal's structure and ground state.", "In a crystal of molecules, the gap in r²SCAN+rVV10 was typically 35 to 45% narrower than by G₀W₀ in our tests."], "values": {"r²SCAN_gap_without_the_coupling_eV": 2.6, "r²SCAN_gap_with_the_coupling_eV": 2.61, "valence_top_at": "zone-boundary point k = (0, 0, 0.5)", "conduction_bottom_at": "near k = (−0.33, 0.29, 0.42)", "valence_spin_splitting_meV": 0, "valence_spin_splitting_coefficient_α_eV_Å": 0, "conduction_spin_splitting_meV": 0, "conduction_spin_splitting_coefficient_α_eV_Å": 0}, "structure": {"cell": {"a": 8.012, "b": 7.888, "c": 9.003, "alpha": 108.22, "beta": 103.48, "gamma": 97.28}, "sites": [["C", "2i", 0.0288, 0.2235, 0.1309], ["C", "2i", 0.0707, 0.7732, 0.3855], ["C", "2i", 0.0991, 0.1326, 0.2331], ["C", "2i", 0.1271, 0.3024, 0.6837], ["C", "2i", 0.1428, 0.3509, 0.1008], ["C", "2i", 0.1623, 0.6733, 0.4895], ["C", "2i", 0.1579, 0.8136, 0.9425], ["C", "2i", 0.2784, 0.1683, 0.3057], ["C", "2i", 0.3214, 0.388, 0.1729], ["C", "2i", 0.3577, 0.75, 0.5518], ["C", "2i", 0.3907, 0.2975, 0.2768], ["C", "2i", 0.4258, 0.9398, 0.0004], ["H", "2i", 0.0127, 0.0325, 0.2557], ["H", "2i", 0.0977, 0.9186, 0.4609], ["H", "2i", 0.0917, 0.4217, 0.021], ["H", "2i", 0.1097, 0.6855, 0.5932], ["H", "2i", 0.1292, 0.765, 0.2854], ["H", "2i", 0.1374, 0.5275, 0.4184], ["H", "2i", 0.1567, 0.4444, 0.7663], ["H", "2i", 0.188, 0.3001, 0.5867], ["H", "2i", 0.1919, 0.2251, 0.7528], ["H", "2i", 0.3292, 0.0948, 0.383], ["H", "2i", 0.3875, 0.8976, 0.621], ["H", "2i", 0.4161, 0.7259, 0.4503], ["H", "2i", 0.4097, 0.4865, 0.15], ["O", "2i", 0.2641, 0.941, 0.9131], ["O", "2i", 0.4334, 0.6591, 0.6582], ["N", "2i", 0.2484, 0.7414, 0.0379], ["N", "2i", 0.4228, 0.8238, 0.076]], "relaxed_in": "r²SCAN+rVV10", "starting_structure": "a measured one from the Crystallography Open Database"}, "ground_state": {"method": "r²SCAN+rVV10", "program": "dft", "energy_above_hull_meV_per_atom": 222, "magnetic_order": "none"}, "notes_on_the_results": {"notes": ["Without the coupling, neither edge is a threefold level that lies clear of the other bands, so no split-off energy is given.", "The remaining notes are on the crystal's structure and ground state.", "Its volume ends 7% smaller than in the measured structure from which it began. The calculation leaves out thermal and zero-point expansion."]}, "run_times": {"this_property": ["r²SCAN single point, 2 runs (58 atoms): 7 s (3×3×3 k-mesh) and 17 s (80 k-points) on 16 vCPUs (AMD EPYC).", "r²SCAN single point with band energies, 3 runs (58 atoms, 3×3×3 k-mesh): from 10 s (bands at 15 k-points) to 25 s (bands at 107 k-points) on 16 vCPUs, summing to 50 s.", "r²SCAN+SOC single point with band energies (58 atoms, 3×3×3 k-mesh, with a search for the band edges over many further k-points): 35 s on 16 vCPUs (AMD EPYC).", "Together these used 29 vCPU-minutes."]}}